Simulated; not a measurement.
{"material": "KNbO₃/La₀.₅Bi₀.₅ScO₃ on PrScO₃(001)", "family": "junctions of perovskite oxides", "design": {"substrate": "PrScO3", "face": "001", "first": "KNbO3", "second": "La0.5Bi0.5ScO3"}, "junction": "KNbO₃/La₀.₅Bi₀.₅ScO₃ on PrScO₃(001)", "structure": "perovskite", "substrate": "PrScO₃", "face": "(001)", "method": {"program": "dft", "version": "0.2.0 for most permittivities and relaxations of superlattices", "settings": "PAW at 520 eV. Each layer is relaxed in r²SCAN as a strained bulk crystal. Its band edges are those of a dielectric-dependent hybrid, which is PBE0 with its share of exact exchange set once to the inverse of the layer's electronic permittivity in r²SCAN. r²SCAN adds the shifts from a finer k-mesh and from spin–orbit coupling. The potentials at the atoms of an r²SCAN superlattice line up the two layers, whose middles are held while the interfaces relax, and the barriers are the mean of its two interfaces'."}, "check_against_measurements": {"summary": "The barrier for holes was compared with five measured junctions (Schafranek et al., 2011; Treske et al., 2015; Baniecki et al., 2017; Kim et al., 2019; Hoffmann et al., 2026), which are too few for a verdict. Two of the five are photoemission values that their authors think 0.3 and 0.4 eV too small, and two more junctions were left out since laboratories disagree. Its mean error was 0.58 eV in a value, more than the measured values' mean size of 0.34 eV, and 0.43 eV in a change between two junctions, which beats predicting no change (0.73 eV) only through one of the five. Two barriers calculated as 1.1 eV were measured as 0.16 and 0.30 eV, and one calculated as −0.54 eV as 0.15 eV. HSE06, which hadn't been chosen beforehand, did better on the same five, with 0.37 eV in a value and 0.16 eV in a change. The barrier for electrons did worse than predicting no change, with a mean error of 1.2 eV on six junctions, whose values were derived from valence offsets and gaps, or from tunnelling fits that their authors call underestimates (Kim et al., 2017 and 2019; Cho et al., 2021). Alloys and the gaps are unchecked.", "properties": {"barrier for holes": {"bar": "missed, with too few cases, an error in a change of 0.43 eV, against a bar of 0.35 and 0.73 for predicting no change, and an error in a value of 0.58 eV, against a bar of 0.17", "least_change_taken_as_resolved": "0.75 eV"}}, "failed": {"barrier for electrons": "an error in a change of 0.83 eV, against a bar of 0.13 and 0.27 for predicting no change"}}, "warnings": "An alloy is one small ordered cell, the interfaces are undoped, and the atoms don't vibrate. Whether a layer could be grown, or would relax its strain, separate or take another structure, is untested. Each bulk layer keeps a centre of inversion, so a ferroelectric is calculated unpolarised. The superlattice's free planes can polarise. In five junctions with a titanate, barring their moves in the plane changed the r²SCAN line-up by up to 0.05 eV. Relaxed in the DFT code's r²SCAN, eleven alloys' lattice constants lay from 0.1% below to 0.8% above the interpolated ones, so an alloy's strains can be out by that much. Two B cations in equal amounts are in rock-salt order, whose gap may be far from a random alloy's. The layers share an AO plane at one interface and a BO₂ plane at the other, and the barriers are the mean of the two. Those planes leave no charge even where the cations' valences differ, so any electron gas is left out.", "definitions": "The barrier for electrons is the second layer's conduction edge less the first's, and that for holes is the first's valence edge less the second's. Of the four methods, the last is the result, and the only one that the check against measurements speaks of. The substrate only sets the lattice in the plane. Strain is positive under tension, against a lattice that in an alloy is interpolated linearly between calculated ones.", "barriers_from_the_first_layer_into_the_second_eV": {"r²SCAN": {"electrons": 2.19, "holes": -0.556}, "HSE06": {"electrons": 2.28, "holes": -0.789}, "dielectric-dependent hybrid": {"electrons": 2.284, "holes": -0.64}, "that hybrid with spin–orbit coupling": {"electrons": 1.656, "holes": -0.637}}, "calculated_alignment": "staggered (type II)", "layers": [{"material": "KNbO₃", "is_an_ordered_model_of_an_alloy": false, "strains_along_the_cell_vectors_in_the_plane_percent": [0.99, 0.99], "principal_strains_in_the_plane_percent": [0.99, 0.99], "strain_along_the_growth_percent": -0.37, "mean_bonds_A": {"Nb–O": 2.009}, "mean_B_O_B_angles_degrees": {"in the plane": 180.0, "across the plane": 180.0}, "electronic_permittivity_r2scan": 5.79, "share_of_exact_exchange": 0.173, "orbitals_of_the_edges_r2scan": {"valence": {"O 2p": 1.0}, "conduction": {"Nb 4d": 1.0}}, "gap_eV": {"r²SCAN": 1.885, "HSE06": 2.759, "dielectric-dependent hybrid": 2.859, "that hybrid with spin–orbit coupling": 2.821}, "structure_before_relaxing_A": {"symbols": ["O", "O", "O", "O", "O", "O", "O", "O", "O", "O", "O", "O", "Nb", "Nb", "Nb", "Nb", "K", "K", "K", "K"], "cell": [[5.708, 0.0, 0.0], [0.0, 5.708, 0.0], [0.0, 0.0, 7.944863]], "positions": [[1.2843, 1.5697, -0.19865], [4.1383, 1.2843, 0.19865], [1.5697, 4.4237, -0.19865], [4.4237, 4.1383, 0.19865], [0.285359, 0.0, 1.986216], [2.568641, 2.854, 1.986216], [1.2843, 1.5697, 4.171081], [4.1383, 1.2843, 3.773782], [1.5697, 4.4237, 4.171081], [4.4237, 4.1383, 3.773782], [-0.285359, 0.0, 5.958647], [3.139359, 2.854, 5.958647], [0.0, 0.0, 0.0], [2.854, 2.854, 0.0], [0.0, 0.0, 3.972431], [2.854, 2.854, 3.972431], [2.854, 0.0, 1.986216], [0.0, 2.854, 1.986216], [2.854, 0.0, 5.958647], [0.0, 2.854, 5.958647]]}, "structure_after_relaxing_A": {"symbols": ["O", "O", "O", "O", "O", "O", "O", "O", "O", "O", "O", "O", "Nb", "Nb", "Nb", "Nb", "K", "K", "K", "K"], "cell": [[5.708, 0.0, 0.0], [0.0, 5.708, 0.0], [0.0, 0.0, 7.962785]], "positions": [[1.42703, 1.426978, 7.962469], [4.28103, 1.427022, 0.000316], [1.42697, 4.280978, 7.962469], [4.28097, 4.281022, 0.000316], [0.000495, -8.2e-05, 1.990696], [2.853505, 2.853918, 1.990696], [1.42703, 1.426978, 3.981708], [4.28103, 1.427022, 3.981076], [1.42697, 4.280978, 3.981708], [4.28097, 4.281022, 3.981076], [5.707505, 8.2e-05, 5.972088], [2.854495, 2.854082, 5.972088], [-0.0, 0.0, 0.0], [2.854, 2.854, 0.0], [-0.0, -0.0, 3.981392], [2.854, 2.854, 3.981392], [2.854011, -2.2e-05, 1.990696], [-1.1e-05, 2.853978, 1.990696], [2.853989, 2.2e-05, 5.972088], [1.1e-05, 2.854022, 5.972088]]}}, {"material": "La₀.₅Bi₀.₅ScO₃", "is_an_ordered_model_of_an_alloy": true, "strains_along_the_cell_vectors_in_the_plane_percent": [-0.12, -0.12], "principal_strains_in_the_plane_percent": [-0.12, -0.12], "strain_along_the_growth_percent": 0.27, "mean_bonds_A": {"Sc–O": 2.113}, "mean_B_O_B_angles_degrees": {"in the plane": 146.1, "across the plane": 146.3}, "electronic_permittivity_r2scan": 5.33, "share_of_exact_exchange": 0.188, "orbitals_of_the_edges_r2scan": {"valence": {"O 2p": 0.801, "La 5d": 0.007, "La 4f": 0.01, "Bi 6s": 0.161, "Bi 6p": 0.013}, "conduction": {"O 2s": 0.057, "O 2p": 0.152, "Sc 3d": 0.211, "La 5d": 0.021, "La 4f": 0.03, "Bi 6p": 0.516}}, "gap_eV": {"r²SCAN": 3.519, "HSE06": 4.25, "dielectric-dependent hybrid": 4.504, "that hybrid with spin–orbit coupling": 3.84}, "structure_before_relaxing_A": {"symbols": ["O", "O", "O", "O", "O", "O", "O", "O", "O", "O", "O", "O", "Sc", "Sc", "Sc", "Sc", "La", "Bi", "La", "Bi"], "cell": [[5.708, 0.0, 0.0], [0.0, 5.708, 0.0], [0.0, 0.0, 8.087945]], "positions": [[1.2843, 1.5697, -0.202204], [4.1383, 1.2843, 0.202204], [1.5697, 4.4237, -0.202204], [4.4237, 4.1383, 0.202204], [0.285392, 0.0, 2.021986], [2.568608, 2.854, 2.021986], [1.2843, 1.5697, 4.246177], [4.1383, 1.2843, 3.841768], [1.5697, 4.4237, 4.246177], [4.4237, 4.1383, 3.841768], [-0.285392, 0.0, 6.065959], [3.139392, 2.854, 6.065959], [0.0, 0.0, 0.0], [2.854, 2.854, 0.0], [0.0, 0.0, 4.043973], [2.854, 2.854, 4.043973], [2.854, 0.0, 2.021986], [0.0, 2.854, 2.021986], [2.854, 0.0, 6.065959], [0.0, 2.854, 6.065959]]}, "structure_after_relaxing_A": {"symbols": ["O", "O", "O", "O", "O", "O", "O", "O", "O", "O", "O", "O", "Sc", "Sc", "Sc", "Sc", "La", "Bi", "La", "Bi"], "cell": [[5.708, 0.0, 0.0], [0.0, 5.708, 0.0], [0.0, 0.0, 8.103558]], "positions": [[1.133436, 1.725698, 7.603152], [3.946944, 1.106221, 0.34836], [1.761056, 4.601779, 7.755198], [4.574564, 3.982302, 0.500407], [0.541246, 0.192766, 2.02589], [2.216976, 2.999715, 2.02589], [1.133436, 1.725698, 4.552186], [3.946944, 1.106221, 3.703419], [1.761056, 4.601779, 4.400139], [4.574564, 3.982302, 3.551372], [5.166754, -0.192766, 6.077669], [3.491024, 2.708285, 6.077669], [0.0, -0.0, -0.0], [2.854, 2.854, -0.0], [0.0, -0.0, 4.051779], [2.854, 2.854, 4.051779], [2.886268, -0.228598, 2.02589], [-0.061438, 2.670063, 2.02589], [2.821732, 0.228598, 6.077669], [0.061438, 3.037937, 6.077669]]}}], "superlattice": {"thicknesses_A": {"KNbO₃": 21.9, "La₀.₅Bi₀.₅ScO₃": 26.3}, "atoms_held": [1, 3, 6, 8, 11, 14, 17, 20, 23, 26, 29, 31, 34, 36, 39, 42, 45, 48, 51, 53, 56, 59, 63, 66, 70, 73, 76, 79, 82, 85, 89, 92, 95, 98, 102, 105, 108, 111, 115, 118], "structure_before_relaxing_A": {"symbols": ["O", "O", "O", "O", "O", "O", "O", "O", "O", "O", "O", "O", "O", "O", "O", "O", "O", "O", "O", "O", "O", "O", "O", "O", "O", "O", "O", "O", "O", "O", "O", "O", "O", "Nb", "Nb", "Nb", "Nb", "Nb", "Nb", "Nb", "Nb", "Nb", "Nb", "Nb", "K", "K", "K", "K", "K", "K", "K", "K", "K", "K", "K", "O", "O", "O", "O", "O", "O", "O", "O", "O", "O", "O", "O", "O", "O", "O", "O", "O", "O", "O", "O", "O", "O", "O", "O", "O", "O", "O", "O", "O", "O", "O", "O", "O", "O", "O", "O", "O", "O", "O", "Sc", "Sc", "Sc", "Sc", "Sc", "Sc", "Sc", "Sc", "Sc", "Sc", "Sc", "Sc", "Sc", "La", "La", "La", "Bi", "Bi", "Bi", "La", "La", "La", "La", "Bi", "Bi", "Bi"], "cell": [[5.708, 0.0, 0.0], [0.0, 5.708, 0.0], [0.0, 0.0, 48.234222]], "positions": [[1.42703, 1.426978, 48.233907], [1.42703, 1.426978, 7.962469], [1.42703, 1.426978, 15.925254], [4.28103, 1.427022, 7.963101], [4.28103, 1.427022, 15.925886], [1.42697, 4.280978, 48.233907], [1.42697, 4.280978, 7.962469], [1.42697, 4.280978, 15.925254], [4.28097, 4.281022, 7.963101], [4.28097, 4.281022, 15.925886], [0.000495, 5.707918, 1.990696], [0.000495, 5.707918, 9.953481], [0.000495, 5.707918, 17.916266], [2.853505, 2.853918, 1.990696], [2.853505, 2.853918, 9.953481], [2.853505, 2.853918, 17.916266], [1.42703, 1.426978, 3.981708], [1.42703, 1.426978, 11.944493], [1.42703, 1.426978, 19.907278], [4.28103, 1.427022, 3.981076], [4.28103, 1.427022, 11.943861], [4.28103, 1.427022, 19.906646], [1.42697, 4.280978, 3.981708], [1.42697, 4.280978, 11.944493], [1.42697, 4.280978, 19.907278], [4.28097, 4.281022, 3.981076], [4.28097, 4.281022, 11.943861], [4.28097, 4.281022, 19.906646], [5.707505, 8.2e-05, 5.972088], [5.707505, 8.2e-05, 13.934873], [2.854495, 2.854082, 5.972088], [2.854495, 2.854082, 13.934873], [2.854495, 2.854082, 21.897658], [0.0, 0.0, 0.0], [0.0, 0.0, 7.962785], [0.0, 0.0, 15.92557], [2.854, 2.854, 7.962785], [2.854, 2.854, 15.92557], [0.0, 0.0, 3.981392], [0.0, 0.0, 11.944177], [0.0, 0.0, 19.906962], [2.854, 2.854, 3.981392], [2.854, 2.854, 11.944177], [2.854, 2.854, 19.906962], [2.854011, 5.707978, 1.990696], [2.854011, 5.707978, 9.953481], [2.854011, 5.707978, 17.916266], [5.707989, 2.853978, 1.990696], [5.707989, 2.853978, 9.953481], [5.707989, 2.853978, 17.916266], [2.853989, 2.2e-05, 5.972088], [2.853989, 2.2e-05, 13.934873], [1.1e-05, 2.854022, 5.972088], [1.1e-05, 2.854022, 13.934873], [1.1e-05, 2.854022, 21.897658], [1.133436, 1.725698, 23.423142], [1.133436, 1.725698, 31.5267], [1.133436, 1.725698, 39.630258], [3.946944, 1.106221, 24.271908], [3.946944, 1.106221, 32.375466], [3.946944, 1.106221, 40.479024], [3.946944, 1.106221, 0.34836], [1.761056, 4.601779, 23.575188], [1.761056, 4.601779, 31.678746], [1.761056, 4.601779, 39.782304], [4.574564, 3.982302, 24.423955], [4.574564, 3.982302, 32.527513], [4.574564, 3.982302, 40.631071], [4.574564, 3.982302, 0.500407], [0.541246, 0.192766, 25.949438], [0.541246, 0.192766, 34.052996], [0.541246, 0.192766, 42.156554], [2.216976, 2.999715, 25.949438], [2.216976, 2.999715, 34.052996], [2.216976, 2.999715, 42.156554], [1.133436, 1.725698, 28.475734], [1.133436, 1.725698, 36.579292], [1.133436, 1.725698, 44.68285], [3.946944, 1.106221, 27.626967], [3.946944, 1.106221, 35.730525], [3.946944, 1.106221, 43.834083], [1.761056, 4.601779, 28.323687], [1.761056, 4.601779, 36.427245], [1.761056, 4.601779, 44.530803], [4.574564, 3.982302, 27.47492], [4.574564, 3.982302, 35.578478], [4.574564, 3.982302, 43.682036], [5.166754, 5.515234, 21.897659], [5.166754, 5.515234, 30.001217], [5.166754, 5.515234, 38.104775], [5.166754, 5.515234, 46.208333], [3.491024, 2.708285, 30.001217], [3.491024, 2.708285, 38.104775], [3.491024, 2.708285, 46.208333], [0.0, 0.0, 23.923548], [0.0, 0.0, 32.027106], [0.0, 0.0, 40.130664], [2.854, 2.854, 23.923548], [2.854, 2.854, 32.027106], [2.854, 2.854, 40.130664], [2.854, 2.854, -0.0], [0.0, 0.0, 27.975327], [0.0, 0.0, 36.078885], [0.0, 0.0, 44.182443], [2.854, 2.854, 27.975327], [2.854, 2.854, 36.078885], [2.854, 2.854, 44.182443], [2.886268, 5.479402, 25.949438], [2.886268, 5.479402, 34.052996], [2.886268, 5.479402, 42.156554], [5.646562, 2.670063, 25.949438], [5.646562, 2.670063, 34.052996], [5.646562, 2.670063, 42.156554], [2.821732, 0.228598, 21.897659], [2.821732, 0.228598, 30.001217], [2.821732, 0.228598, 38.104775], [2.821732, 0.228598, 46.208333], [0.061438, 3.037937, 30.001217], [0.061438, 3.037937, 38.104775], [0.061438, 3.037937, 46.208333]]}, "structure_after_relaxing_A": {"symbols": ["O", "O", "O", "O", "O", "O", "O", "O", "O", "O", "O", "O", "O", "O", "O", "O", "O", "O", "O", "O", "O", "O", "O", "O", "O", "O", "O", "O", "O", "O", "O", "O", "O", "Nb", "Nb", "Nb", "Nb", "Nb", "Nb", "Nb", "Nb", "Nb", "Nb", "Nb", "K", "K", "K", "K", "K", "K", "K", "K", "K", "K", "K", "O", "O", "O", "O", "O", "O", "O", "O", "O", "O", "O", "O", "O", "O", "O", "O", "O", "O", "O", "O", "O", "O", "O", "O", "O", "O", "O", "O", "O", "O", "O", "O", "O", "O", "O", "O", "O", "O", "O", "Sc", "Sc", "Sc", "Sc", "Sc", "Sc", "Sc", "Sc", "Sc", "Sc", "Sc", "Sc", "Sc", "La", "La", "La", "Bi", "Bi", "Bi", "La", "La", "La", "La", "Bi", "Bi", "Bi"], "cell": [[5.708, 0.0, 0.0], [0.0, 5.708, 0.0], [0.0, 0.0, 48.234222]], "positions": [[1.265116, 1.464685, 47.853288], [1.42703, 1.426978, 7.962469], [1.384528, 1.418333, 15.904581], [4.28103, 1.427022, 7.963101], [4.243568, 1.443839, 15.943382], [1.5555, 4.472651, 47.838934], [1.42697, 4.280978, 7.962469], [1.388264, 4.293208, 15.907515], [4.28097, 4.281022, 7.963101], [4.236154, 4.271593, 15.949167], [0.099282, 5.714459, 1.947593], [0.000495, 5.707918, 9.953481], [0.037642, 5.696115, 17.916175], [2.7482, 2.850379, 2.062189], [2.853505, 2.853918, 9.953481], [2.752753, 2.827666, 17.908394], [1.397827, 1.394017, 4.023237], [1.42703, 1.426978, 11.944493], [1.436459, 1.368856, 20.068264], [4.268754, 1.425828, 3.960092], [4.28103, 1.427022, 11.943861], [4.257467, 1.386839, 19.810072], [1.389543, 4.294377, 4.020843], [1.42697, 4.280978, 11.944493], [1.482112, 4.317238, 20.04604], [4.265793, 4.273783, 3.959258], [4.28097, 4.281022, 11.943861], [4.269296, 4.26804, 19.795234], [5.679563, -0.002704, 5.976017], [5.707505, 8.2e-05, 13.934873], [2.845467, 2.852114, 5.991941], [2.854495, 2.854082, 13.934873], [3.078013, 2.761004, 21.798106], [-0.035182, 0.041634, 0.043221], [0.0, 0.0, 7.962785], [0.149045, 0.004648, 15.924835], [2.854, 2.854, 7.962785], [2.992995, 2.858083, 15.925993], [0.158023, -0.007588, 4.03428], [0.0, 0.0, 11.944177], [-0.030375, 0.144116, 19.919876], [3.015261, 2.846343, 3.948164], [2.854, 2.854, 11.944177], [2.876844, 3.020068, 19.905417], [2.893172, 5.688748, 2.015339], [2.854011, 5.707978, 9.953481], [2.877824, 5.749903, 17.883358], [5.761633, 2.841018, 2.020857], [5.707989, 2.853978, 9.953481], [5.746054, 2.891647, 17.901188], [2.897637, -0.00324, 5.995264], [2.853989, 2.2e-05, 13.934873], [0.035765, 2.850407, 5.997648], [1.1e-05, 2.854022, 13.934873], [0.021562, 2.957166, 21.965487], [1.355801, 1.522077, 23.606759], [1.133436, 1.725698, 31.5267], [1.137639, 1.722044, 39.616916], [4.036707, 1.097124, 24.128516], [3.946944, 1.106221, 32.375466], [3.944908, 1.113864, 40.476534], [4.154251, 1.167963, -0.023891], [1.839689, 4.59329, 23.615165], [1.761056, 4.601779, 31.678746], [1.75247, 4.598603, 39.768323], [4.580807, 3.987623, 24.438612], [4.574564, 3.982302, 32.527513], [4.558277, 3.997439, 40.653361], [4.573227, 4.064526, 0.01406], [0.544313, 0.092107, 25.979275], [0.541246, 0.192766, 34.052996], [0.537734, 0.178623, 42.123252], [2.238692, 3.025157, 25.966936], [2.216976, 2.999715, 34.052996], [2.21018, 3.008764, 42.134431], [1.15018, 1.719857, 28.484007], [1.133436, 1.725698, 36.579292], [1.177663, 1.678115, 44.637398], [3.953713, 1.109083, 27.611791], [3.946944, 1.106221, 35.730525], [3.950971, 1.093455, 43.860208], [1.765711, 4.594653, 28.34891], [1.761056, 4.601779, 36.427245], [1.791015, 4.633183, 44.456824], [4.590076, 3.976086, 27.480357], [4.574564, 3.982302, 35.578478], [4.622602, 3.94712, 43.753505], [5.380037, 5.638594, 21.815633], [5.165966, 5.512872, 30.005377], [5.166754, 5.515234, 38.104775], [5.267617, 5.450335, 46.161981], [3.500347, 2.708686, 30.005459], [3.491024, 2.708285, 38.104775], [3.360176, 2.796299, 46.163089], [0.092013, -0.017812, 23.973991], [0.0, 0.0, 32.027106], [-0.00314, 0.008246, 40.115838], [2.82583, 2.834299, 23.956769], [2.854, 2.854, 32.027106], [2.847961, 2.856606, 40.120167], [2.854396, 2.900964, -0.005681], [0.011656, 0.008478, 27.983148], [0.0, 0.0, 36.078885], [0.039962, 0.042305, 44.118977], [2.862855, 2.861498, 27.98537], [2.854, 2.854, 36.078885], [2.783264, 2.837053, 44.155931], [2.907334, 5.508863, 25.915844], [2.886268, 5.479402, 34.052996], [2.88648, 5.485306, 42.153421], [5.652335, 2.733076, 25.944503], [5.646562, 2.670063, 34.052996], [5.633572, 2.695089, 42.1665], [2.848155, 0.230982, 22.04529], [2.824899, 0.23134, 30.003917], [2.821732, 0.228598, 38.104775], [2.782942, 0.216176, 46.150853], [0.072445, 3.044615, 29.999335], [0.061438, 3.037937, 38.104775], [-0.16389, 3.203199, 46.239036]]}}, "run_times": ["r²SCAN relaxation of a strained layer in the DFT code, 4 runs (20 atoms): 18 to 37 s each on 16 vCPUs (AMD EPYC).", "r²SCAN bands and permittivity of a strained layer in the DFT code, 2 runs (20 atoms): 55 to 156 s each on 16 vCPUs (AMD EPYC, Intel Xeon).", "r²SCAN, HSE06, dielectric-dependent hybrid and spin–orbit levels of a strained layer in the DFT code, 2 runs (20 atoms): 91 to 444 s each on 16 vCPUs (AMD EPYC, Intel Xeon).", "r²SCAN relaxation of the superlattice (120 atoms): 355 s on 16 vCPUs (Intel Xeon)."]}